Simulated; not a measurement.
{"series": "A free film of a compound in the phase wurtzite (P6₃mc) with (0001) faces, 4 layers of cations thick, in a 2×2 cell, at its crystal's own lattice, with 3 × (F⁻ added on the polarisation's positive face and H⁺ added on its negative one) in the cell", "what_changes": "the compound", "about": "These values are gathered from the members' own records, and the series may have further members that aren't given here. A pair of members is compared in the methods that have both. The methods disagree on it if two put it in opposite orders, each by more than any stated margin, and it's otherwise too close to tell if one is within that margin. Signs are counted likewise. A percentage is null where the mean size is within the margin. Agreement between methods doesn't show that they're right.", "quantities": [{"quantity": "the mean surface energy of its two faces, against free HF at 0 K, in J/m²", "methods_and_checks": ["Single points, in VASP unless another code is named, on r²SCAN+rVV10 structures that the learned potential PET-MAD searched, at 0 K with static nuclei. One-shot HSE06 is HSE06's energy and levels on r²SCAN+rVV10's orbitals, without self-consistency. It hasn't been checked against measurements. A search with twice the effort, from another seed, found a lower form, by over 0.02 J/m², in 3 of 34 films with an ending or moved ions that keep their phase. The largest gain was 0.09 J/m², or 8% of their mean surface energy. The records give the forms so found, but a film with no such start may have missed as much."], "members": [{"member": "AlN", "r²SCAN+rVV10": 0.015, "r²SCAN": -0.118, "PBEsol": -0.039, "LDA": -0.103, "one-shot HSE06": -0.051, "HSE06": -0.055}, {"member": "GaN", "r²SCAN+rVV10": 0.249, "r²SCAN": 0.103, "PBEsol": 0.165, "LDA": 0.126, "one-shot HSE06": 0.168}], "agreement": {"margin": 0.02, "all methods": {"on_each_member's_sign": {"agree": 1, "disagree": 0, "too_close_to_tell": 1}, "on_each_pair's_order": {"agree": 1, "disagree": 0}}, "r²SCAN against r²SCAN+rVV10": {"on_each_member's_sign": {"agree": 1, "disagree": 0, "too_close_to_tell": 1}, "on_each_pair's_order": {"agree": 1, "disagree": 0}, "mean_difference": -0.14, "mean_absolute_difference_as_percent_of_the_mean_size": 105.7, "mean_absolute_difference_in_changes_between_members_as_percent_of_their_mean_size": 5.6}, "PBEsol against r²SCAN+rVV10": {"on_each_member's_sign": {"agree": 1, "disagree": 0, "too_close_to_tell": 1}, "on_each_pair's_order": {"agree": 1, "disagree": 0}, "mean_difference": -0.069, "mean_absolute_difference_as_percent_of_the_mean_size": 52.3, "mean_absolute_difference_in_changes_between_members_as_percent_of_their_mean_size": 12.8}, "LDA against r²SCAN+rVV10": {"on_each_member's_sign": {"agree": 1, "disagree": 0, "too_close_to_tell": 1}, "on_each_pair's_order": {"agree": 1, "disagree": 0}, "mean_difference": -0.12, "mean_absolute_difference_as_percent_of_the_mean_size": 91.3, "mean_absolute_difference_in_changes_between_members_as_percent_of_their_mean_size": 2.1}, "one-shot HSE06 against r²SCAN+rVV10": {"on_each_member's_sign": {"agree": 1, "disagree": 0, "too_close_to_tell": 1}, "on_each_pair's_order": {"agree": 1, "disagree": 0}, "mean_difference": -0.0735, "mean_absolute_difference_as_percent_of_the_mean_size": 55.7, "mean_absolute_difference_in_changes_between_members_as_percent_of_their_mean_size": 6.4}}}, {"quantity": "the film's energy over the compound's usual crystal, against free HF at 0 K, in meV per cation", "methods_and_checks": ["Single points, in VASP unless another code is named, on r²SCAN+rVV10 structures that the learned potential PET-MAD searched, at 0 K with static nuclei. One-shot HSE06 is HSE06's energy and levels on r²SCAN+rVV10's orbitals, without self-consistency. It hasn't been checked against measurements. A search with twice the effort, from another seed, found a lower form, by over 0.02 J/m², in 3 of 34 films with an ending or moved ions that keep their phase. The largest gain was 0.09 J/m², or 8% of their mean surface energy. The records give the forms so found, but a film with no such start may have missed as much."], "members": [{"member": "AlN", "r²SCAN+rVV10": 4.0, "r²SCAN": -30.7, "PBEsol": -10.3, "LDA": -26.9, "one-shot HSE06": -13.2, "HSE06": -14.4}, {"member": "GaN", "r²SCAN+rVV10": 68.2, "r²SCAN": 28.2, "PBEsol": 45.3, "LDA": 34.5, "one-shot HSE06": 45.9}], "agreement": {"margin": 3.0, "all methods": {"on_each_member's_sign": {"agree": 1, "disagree": 1}, "on_each_pair's_order": {"agree": 1, "disagree": 0}}, "r²SCAN against r²SCAN+rVV10": {"on_each_member's_sign": {"agree": 1, "disagree": 1}, "on_each_pair's_order": {"agree": 1, "disagree": 0}, "mean_difference": -37.4, "mean_absolute_difference_as_percent_of_the_mean_size": 103.5, "mean_absolute_difference_in_changes_between_members_as_percent_of_their_mean_size": 8.3}, "PBEsol against r²SCAN+rVV10": {"on_each_member's_sign": {"agree": 1, "disagree": 1}, "on_each_pair's_order": {"agree": 1, "disagree": 0}, "mean_difference": -18.6, "mean_absolute_difference_as_percent_of_the_mean_size": 51.5, "mean_absolute_difference_in_changes_between_members_as_percent_of_their_mean_size": 13.4}, "LDA against r²SCAN+rVV10": {"on_each_member's_sign": {"agree": 1, "disagree": 1}, "on_each_pair's_order": {"agree": 1, "disagree": 0}, "mean_difference": -32.3, "mean_absolute_difference_as_percent_of_the_mean_size": 89.5, "mean_absolute_difference_in_changes_between_members_as_percent_of_their_mean_size": 4.4}, "one-shot HSE06 against r²SCAN+rVV10": {"on_each_member's_sign": {"agree": 1, "disagree": 1}, "on_each_pair's_order": {"agree": 1, "disagree": 0}, "mean_difference": -19.8, "mean_absolute_difference_as_percent_of_the_mean_size": 54.7, "mean_absolute_difference_in_changes_between_members_as_percent_of_their_mean_size": 7.9}}}, {"quantity": "the film's gap, in eV", "methods_and_checks": ["Single points, in VASP unless another code is named, on r²SCAN+rVV10 structures that the learned potential PET-MAD searched, at 0 K with static nuclei. One-shot HSE06 is HSE06's energy and levels on r²SCAN+rVV10's orbitals, without self-consistency. The crystals' ionisation energies in HSE06, one-shot or self-consistent, against 9 from photoemission on oxides and GaN: 7% off on average (our mark is 10%), and 3 are too large in size; the changes between them are 71% off (mark 50%), and 24 of 27 go the right way. This missed our marks. A search with twice the effort, from another seed, found a lower form, by over 0.02 J/m², in 3 of 34 films with an ending or moved ions that keep their phase. The largest gain was 0.09 J/m², or 8% of their mean surface energy. The records give the forms so found, but a film with no such start may have missed as much. With hydrogen on the faces, the levels depend on which of several nearly tied arrangements is lowest. In 33 of our first 94 watered films with several forms, those within 0.1 eV of each other differed by over 0.5 eV in the vacuum's step, and by up to 1.9 eV, or 30% of an ionisation energy. One-shot gaps are wider than self-consistent ones by 10% in TiO2, 32% in CeO2, and within 5% of them in our other compounds that had both."], "members": [{"member": "AlN", "r²SCAN+rVV10": 3.57, "one-shot HSE06": 4.13, "HSE06": 4.05}, {"member": "GaN", "r²SCAN+rVV10": 2.44, "one-shot HSE06": 3.29}], "agreement": {"margin": 0.05, "all methods": {"on_each_member's_sign": {"agree": 2, "disagree": 0}, "on_each_pair's_order": {"agree": 1, "disagree": 0}}, "one-shot HSE06 against r²SCAN+rVV10": {"on_each_member's_sign": {"agree": 2, "disagree": 0}, "on_each_pair's_order": {"agree": 1, "disagree": 0}, "mean_difference": 0.705, "mean_absolute_difference_as_percent_of_the_mean_size": 23.5, "mean_absolute_difference_in_changes_between_members_as_percent_of_their_mean_size": 25.7}}}, {"quantity": "the crystal's ionisation energy through the film's faces, as their mean, in eV", "methods_and_checks": ["Single points, in VASP unless another code is named, on r²SCAN+rVV10 structures that the learned potential PET-MAD searched, at 0 K with static nuclei. One-shot HSE06 is HSE06's energy and levels on r²SCAN+rVV10's orbitals, without self-consistency. The crystals' ionisation energies in HSE06, one-shot or self-consistent, against 9 from photoemission on oxides and GaN: 7% off on average (our mark is 10%), and 3 are too large in size; the changes between them are 71% off (mark 50%), and 24 of 27 go the right way. This missed our marks. A search with twice the effort, from another seed, found a lower form, by over 0.02 J/m², in 3 of 34 films with an ending or moved ions that keep their phase. The largest gain was 0.09 J/m², or 8% of their mean surface energy. The records give the forms so found, but a film with no such start may have missed as much. With hydrogen on the faces, the levels depend on which of several nearly tied arrangements is lowest. In 33 of our first 94 watered films with several forms, those within 0.1 eV of each other differed by over 0.5 eV in the vacuum's step, and by up to 1.9 eV, or 30% of an ionisation energy. One-shot gaps are wider than self-consistent ones by 10% in TiO2, 32% in CeO2, and within 5% of them in our other compounds that had both."], "members": [{"member": "AlN", "r²SCAN+rVV10": 6.94, "one-shot HSE06": 7.5, "HSE06": 7.48}, {"member": "GaN", "r²SCAN+rVV10": 5.96, "one-shot HSE06": 6.51}], "agreement": {"margin": 0.05, "all methods": {"on_each_member's_sign": {"agree": 2, "disagree": 0}, "on_each_pair's_order": {"agree": 1, "disagree": 0}}, "one-shot HSE06 against r²SCAN+rVV10": {"on_each_member's_sign": {"agree": 2, "disagree": 0}, "on_each_pair's_order": {"agree": 1, "disagree": 0}, "mean_difference": 0.555, "mean_absolute_difference_as_percent_of_the_mean_size": 8.6, "mean_absolute_difference_in_changes_between_members_as_percent_of_their_mean_size": 1.0}}}, {"quantity": "the mean surface stress, in N/m", "methods_and_checks": ["Single points, in VASP unless another code is named, on r²SCAN+rVV10 structures that the learned potential PET-MAD searched, at 0 K with static nuclei. One-shot HSE06 is HSE06's energy and levels on r²SCAN+rVV10's orbitals, without self-consistency. It hasn't been checked against measurements. A search with twice the effort, from another seed, found a lower form, by over 0.02 J/m², in 3 of 34 films with an ending or moved ions that keep their phase. The largest gain was 0.09 J/m², or 8% of their mean surface energy. The records give the forms so found, but a film with no such start may have missed as much."], "members": [{"member": "AlN", "r²SCAN+rVV10": 0.86}, {"member": "GaN", "r²SCAN+rVV10": 1.14}]}, {"quantity": "the vacuum's level beside the polarisation's negative face, over that beside its positive one, in eV", "methods_and_checks": ["Single points, in VASP unless another code is named, on r²SCAN+rVV10 structures that the learned potential PET-MAD searched, at 0 K with static nuclei. One-shot HSE06 is HSE06's energy and levels on r²SCAN+rVV10's orbitals, without self-consistency. It hasn't been checked against measurements. A search with twice the effort, from another seed, found a lower form, by over 0.02 J/m², in 3 of 34 films with an ending or moved ions that keep their phase. The largest gain was 0.09 J/m², or 8% of their mean surface energy. The records give the forms so found, but a film with no such start may have missed as much. With hydrogen on the faces, the levels depend on which of several nearly tied arrangements is lowest. In 33 of our first 94 watered films with several forms, those within 0.1 eV of each other differed by over 0.5 eV in the vacuum's step, and by up to 1.9 eV, or 30% of an ionisation energy."], "members": [{"member": "AlN", "r²SCAN+rVV10": -4.86, "r²SCAN": -4.88, "PBEsol": -4.77, "LDA": -4.83}, {"member": "GaN", "r²SCAN+rVV10": -3.2, "r²SCAN": -3.22, "PBEsol": -3.23, "LDA": -3.31}], "agreement": {"margin": 0.05, "all methods": {"on_each_member's_sign": {"agree": 2, "disagree": 0}, "on_each_pair's_order": {"agree": 1, "disagree": 0}}, "r²SCAN against r²SCAN+rVV10": {"on_each_member's_sign": {"agree": 2, "disagree": 0}, "on_each_pair's_order": {"agree": 1, "disagree": 0}, "mean_difference": -0.02, "mean_absolute_difference_as_percent_of_the_mean_size": 0.5, "mean_absolute_difference_in_changes_between_members_as_percent_of_their_mean_size": 0.0}, "PBEsol against r²SCAN+rVV10": {"on_each_member's_sign": {"agree": 2, "disagree": 0}, "on_each_pair's_order": {"agree": 1, "disagree": 0}, "mean_difference": 0.03, "mean_absolute_difference_as_percent_of_the_mean_size": 1.5, "mean_absolute_difference_in_changes_between_members_as_percent_of_their_mean_size": 7.2}, "LDA against r²SCAN+rVV10": {"on_each_member's_sign": {"agree": 2, "disagree": 0}, "on_each_pair's_order": {"agree": 1, "disagree": 0}, "mean_difference": -0.04, "mean_absolute_difference_as_percent_of_the_mean_size": 1.7, "mean_absolute_difference_in_changes_between_members_as_percent_of_their_mean_size": 8.4}}}, {"quantity": "the polar shift in the film's middle, as a percentage of the crystal's", "methods_and_checks": ["Single points, in VASP unless another code is named, on r²SCAN+rVV10 structures that the learned potential PET-MAD searched, at 0 K with static nuclei. One-shot HSE06 is HSE06's energy and levels on r²SCAN+rVV10's orbitals, without self-consistency. It hasn't been checked against measurements. A search with twice the effort, from another seed, found a lower form, by over 0.02 J/m², in 3 of 34 films with an ending or moved ions that keep their phase. The largest gain was 0.09 J/m², or 8% of their mean surface energy. The records give the forms so found, but a film with no such start may have missed as much. With hydrogen on the faces, the levels depend on which of several nearly tied arrangements is lowest. In 33 of our first 94 watered films with several forms, those within 0.1 eV of each other differed by over 0.5 eV in the vacuum's step, and by up to 1.9 eV, or 30% of an ionisation energy."], "members": [{"member": "AlN", "r²SCAN+rVV10": 104.0}, {"member": "GaN", "r²SCAN+rVV10": 101.0}]}]}